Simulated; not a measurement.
{"formula": "Nb4V2In3C3", "space_group": "C2/c", "property": "plasma frequency and Fermi velocity", "method": {"name": "r²SCAN", "program": "The DFT code and BoltzTraP2 26.3.1", "known_error": "In our tests on 28 metals, its plasma frequencies missed the measured ones by 13% in the median and were mostly too high, most of all in the magnets Fe and FeSn, at 1.7 and 2.6 times the measured."}, "notes": ["BoltzTraP2 interpolated the bands from 3282 irreducible k-points. The sums over the Fermi surface are at 300 K, without spin–orbit coupling. The plasma frequency is Drude's, unscreened. All electrons are taken to have one mean free path λ, which isn't calculated. Correlations that make electrons heavier are left out."], "structure": {"cell": {"a": 9.39, "b": 5.417, "c": 14.507, "beta": 102.46}, "sites": [["Nb", "8f", 0.1113, 0.0822, 0.0832], ["Nb", "8f", 0.2217, 0.0837, 0.4167], ["V", "8f", 0.0584, 0.4165, 0.9245], ["In", "4e", 0, 0.9039, 0.25], ["In", "8f", 0.1601, 0.4231, 0.2495], ["C", "4c", 0.25, 0.25, 0], ["C", "8f", 0.0801, 0.2596, 0.5]], "relaxed_in": "r²SCAN", "starting_structure": "a calculated one from the Open Quantum Materials Database"}, "values": {"plasma_frequency_eV": 3.23, "rms_fermi_velocity_1e5_m_per_s": 3.45, "resistivity_times_mean_free_path_1e-16_ohm_m2": 17.4, "lowest_plasma_frequency_eV": 2.48, "highest_plasma_frequency_eV": 3.59, "resistivity_times_mean_free_path_along_best_axis_1e-16_ohm_m2": 14.6, "resistivity_times_mean_free_path_along_worst_axis_1e-16_ohm_m2": 26.6}, "ground_state": {"method": "r²SCAN", "program": "dft", "energy_above_hull_meV_per_atom": 23, "magnetic_order": "none"}, "notes_on_the_results": {"notes": ["The plasma frequency is 3.59 eV along a, 3.49 along b and 2.48 normal to the ab plane, with a root mean square of 3.23. On their own k-mesh, these sums have 0.50 states per eV and atom at the Fermi level.", "The resistivity times λ is 14.6 × 10⁻¹⁶ Ω m² along a, 15.0 along b and 26.6 normal to the ab plane, with a harmonic mean of 17.4."]}, "run_times": {"this_property": ["r²SCAN single point with band energies, 13 runs (24 atoms, 144 k-points): from 23 s (bands at 64 k-points) to 2.7 min (bands at 821 k-points) on 16 vCPUs, summing to 15 min.", "BoltzTraP2, band interpolation and Boltzmann transport, 4 runs (24 atoms, 11 bands): from 3 s (64 irreducible k-points) to 8 s (1,214 irreducible k-points) on 4 vCPUs (AMD EPYC), summing to 19 s.", "BoltzTraP2, band interpolation and Boltzmann transport (24 atoms, 11 bands, 3,282 irreducible k-points): 30 s on 32 vCPUs (AMD EPYC).", "Together these used 4.3 vCPU-hours."]}}